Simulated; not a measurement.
{"formula": "KNaHfCl6", "space_group": "P-31c", "property": "electric field gradients and quadrupole couplings", "method": {"name": "r²SCAN+rVV10", "program": "dft", "known_error": "In our tests on 74 crystals, 83 quadrupole couplings of various elements lay typically 10% from the measured ones, and within 25% four times in five, though small ones can be far off."}, "notes": ["The gradients are for atoms at rest. Vzz is the tensor's principal value of largest size. A coupling is the size of eQVzz/h, for the isotope's tabulated quadrupole moment Q (Stone, IAEA, INDC(NDS)-0833, 2021).", "Spin–orbit coupling is left out, which can move the gradients at and beside Hf. In our tests it moved some heavy elements' by next to nothing, and Bi's in Bi₂Se₃ by over half.", "The remaining notes are on the crystal's structure and ground state.", "The gap of a halide in r²SCAN+rVV10 is typically 25 to 35% too narrow, by our tests."], "values": {"sites": {"K": {"Vzz_1e21_V_per_m2": -0.02, "asymmetry": 0.0, "isotope": "39K", "quadrupole_coupling_size_MHz": 0.029, "highest_NQR_line_MHz": 0.015}, "Na": {"Vzz_1e21_V_per_m2": 0.22, "asymmetry": 0.0, "isotope": "23Na", "quadrupole_coupling_size_MHz": 0.565, "highest_NQR_line_MHz": 0.283}, "Hf": {"Vzz_1e21_V_per_m2": -0.81, "asymmetry": 0.0, "isotope": "177Hf", "quadrupole_coupling_size_MHz": 65.9, "highest_NQR_line_MHz": 14.1}, "Cl": {"Vzz_1e21_V_per_m2": 6.59, "asymmetry": 0.21, "Vzz_axis": "towards a neighbouring Hf", "isotope": "35Cl", "quadrupole_coupling_size_MHz": 13.0, "highest_NQR_line_MHz": 6.55}}}, "structure": {"cell": {"a": 6.873, "c": 12.675}, "sites": [["K", "2b", 0, 0, 0], ["Na", "2c", "1/3", "2/3", 0.25], ["Hf", "2d", "2/3", "1/3", 0.25], ["Cl", "12i", 0.0334, 0.385, 0.6376]], "relaxed_in": "r²SCAN+rVV10", "starting_structure": "a calculated one from the Alexandria database"}, "ground_state": {"method": "r²SCAN+rVV10", "program": "dft", "energy_above_hull_meV_per_atom": 21, "magnetic_order": "none"}, "notes_on_the_results": {"notes": ["By Löwdin's projections, Cl's p orbital along the axis of Vzz holds 1.76 electrons, and the two across it 1.88 each on average. These counts move charge from anions to cations, so they compare only between sites with like neighbours, and to about 0.03 electron. In our tests an imbalance of under 0.2 electron followed the gradient poorly."]}, "run_times": {"this_property": ["r²SCAN+rVV10 single point with electric field gradients (18 atoms, 75 k-points): 22 s on 4 vCPUs (AMD EPYC).", "r²SCAN+rVV10 single point (18 atoms, 75 k-points): 78 s on 4 vCPUs (Intel Xeon).", "Together these used 6.7 vCPU-minutes."]}}